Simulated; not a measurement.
{"formula": "K5NaCe2(SO4)6", "space_group": "C2/m", "property": "relaxed structure and formation energy", "method": {"name": "r²SCAN+U (U = 1 eV on Ce)", "program": "dft", "known_error": "On oxides and halides of Ce and uranium in our tests, it missed measured formation enthalpies by 0.04 eV per atom on average."}, "notes": ["A learned potential took the relaxation's first steps, and DFT finished it. No distortion of lower symmetry was looked for, except any that an order of spins or orbitals brings, so the crystal may be unstable against one.", "The hull is built from a list of measured and predicted phases of these elements, in the same method. Most of those were relaxed by a learned potential and then loosely by DFT, which in a few left the potential's cell as it was.", "The energies of the metals with a U, and of O₂, F₂ and Cl₂, each have a shift that is fitted to measured formation enthalpies.", "A label such as K1 counts that element's sites, in the structure's order.", "Our list of phases has no other structure of this formula, so none was compared.", "In our tests on UO₂, CeO₂ and CeF₃, the gap in r²SCAN+U was about 1 to 3 eV too narrow (against the measured gaps in Chen and Kaltsoyannis, J. Phys. Chem. C 126, 11426, 2022; Lukens et al., Chemical Science, 2023; and Itoh et al., Journal of Luminescence, 2009).", "r²SCAN+U can choose the wrong magnetic order, or give one to a crystal that really has none."], "caution": "Some of these results are doubtful; see the notes after them.", "values": {"formation_energy_eV_per_atom": -2.293, "energy_above_hull_meV_per_atom": 0, "band_gap_eV": 2.05, "gap_is_direct": true, "least_direct_gap_eV": 2.05, "density_g_per_cm3": 3.28, "volume_Å3_per_atom": 14.32, "magnetic_order": "ferromagnetic", "kind_of_order_is_decided_in_this_method": false, "net_moment_μB_per_formula_unit": 2.0, "dimensions_of_bonding": 3, "is_polar": false, "nearest_neighbours_Å": {"S–O": 1.46, "Na–O": 2.33, "Ce–O": 2.49, "K–O": 2.7}, "neighbours": {"K1": "8 O (4 at 2.76 and 4 at 3.01 Å)", "K2": "9 O at 2.70 to 3.13 Å [1 more O at 3.73 Å]", "Na": "6 O (4 at 2.33 and 2 at 2.42 Å) [NaO₆ octahedron, angles 82 to 98°]", "Ce": "10 O at 2.49 to 2.71 Å", "S1 and S2": "4 O at 1.46 to 1.50 Å", "O1 and O4": "1 S at 1.46 Å, 1 Na at 2.33 to 2.42 Å and 2 K at 2.70 to 2.78 Å", "O2": "1 S at 1.50 Å and 2 Ce at 2.71 Å", "O3, O6 and O7": "1 S at 1.49 Å, 1 Ce at 2.53 to 2.66 Å and 2 K at 2.72 to 3.01 Å", "O5": "1 S at 1.49 Å, 1 Ce at 2.49 Å and 2 K at 3.06 and 3.13 Å"}, "shortest_distances_of_other_pairs_Å": {"K–S": 3.42, "K–K": 3.7, "K–Na": 3.86}, "lowest_mixture_of_other_formulas": [{"formula": "KCe(SO4)2", "space_group": "P-1", "share_of_atoms": 0.632, "formation_energy_eV_per_atom": -2.374, "structure_is_from": "the Materials Project"}, {"formula": "K3Na(SO4)2", "space_group": "P-3m1", "share_of_atoms": 0.368, "formation_energy_eV_per_atom": -2.116, "structure_is_from": "the Materials Project"}], "energy_above_that_mixture_meV_per_atom": -14}, "measured": ["Measured at 173 K: a = 9.212 Å, b = 16.373 Å, c = 7.721 Å and β = 111.06° (Eriksson et al., Acta Crystallographica E, 2003; COD 2202735). The relaxed volume is 0.2% larger. In the measured cell, the relaxed fractional coordinates put every atom within 0.03 Å of its measured place.", "Measured: volume 14.30 Å³/atom (173 K, diffraction)."], "structure": {"cell": {"a": 9.212, "b": 16.353, "c": 7.726, "beta": 110.73}, "sites": [["K", "2a", 0, 0, 0], ["K", "8j", 0.2235, 0.3441, 0.6189], ["Na", "2c", 0, 0, 0.5], ["Ce", "4g", 0, 0.3571, 0], ["S", "4i", 0.4032, 0, 0.6928], ["S", "8j", 0.1256, 0.1649, 0.8167], ["O", "4i", 0.2687, 0, 0.5214], ["O", "4i", 0.3569, 0, 0.8599], ["O", "8j", -0.0011, 0.4253, 0.7061], ["O", "8j", 0.0174, 0.1, 0.7208], ["O", "8j", 0.0357, 0.2412, 0.8095], ["O", "8j", 0.2143, 0.1407, 0.011], ["O", "8j", 0.2435, 0.1805, 0.7291]], "relaxed_in": "r²SCAN+U (U = 1 eV on Ce)", "before_relaxation": {"source": "a measured one from the Crystallography Open Database", "space_group": "C2/m", "cell": {"a": 9.212, "b": 16.373, "c": 7.721, "beta": 111.06}, "sites": [["K", "2a", 0, 0, 0], ["K", "8j", 0.2222, 0.3436, 0.6177], ["Na", "2c", 0, 0, 0.5], ["Ce", "4g", 0, 0.3563, 0], ["S", "4i", 0.4039, 0, 0.6931], ["S", "8j", 0.1245, 0.1655, 0.8152], ["O", "4i", 0.2695, 0, 0.5201], ["O", "4i", 0.357, 0, 0.8593], ["O", "8j", 0.0002, 0.4253, 0.708], ["O", "8j", 0.017, 0.1003, 0.7218], ["O", "8j", 0.0339, 0.2414, 0.8055], ["O", "8j", 0.2146, 0.1425, 0.0105], ["O", "8j", 0.242, 0.1805, 0.7271]]}}, "notes_on_the_results": {"notes": ["The lowest orders that were compared lie within 1 meV per magnetic atom of each other, so in this method the crystal would order only below about 10 K, if at all, unless other pairs of spins couple more strongly.", "Through its 6 O, Na shares corners with 6 S. Through its 10 O, Ce shares edges with 1 Ce and 4 S, and corners with 2 S. Through its 4 O, S1 shares edges with 2 Ce, and a corner with 1 Na. Through its 4 O, S2 shares an edge with 1 Ce, and corners with 1 Na and 1 Ce. That count leaves out K.", "The formation energy is relative to bcc K, bcc Na, Ce's fitted energy, orthorhombic S₈ and O₂'s fitted energy.", "The relaxed crystal is itself among the listed phases, one from the Materials Project, and the Materials Project or the COD lists a sample in its space group.", "The magnetic order is undecided, since the lowest states are too close to rank with confidence.", "An order of the f orbitals shifts atoms by up to 0.01 Å, which is averaged out in the structure that is given. Before that averaging, Ce has 10 O at 2.48 to 2.71 Å.", "Occupations of the f shells' natural orbitals, out of 1 for each spin, with U = 1 eV on Ce: Ce, majority 1.00, 0.03, 0.02, 0.01 × 4 and minority 0.02 × 2, 0.01 × 4, 0.00.", "The electrons with a U may settle in several states, and this is the lowest that a search found in this cell. The orbitals with a U have less symmetry than the starting structure, and the atoms were free to follow. The moment on Ce is the spin alone, without the orbital moment, which opposes the spin and is usually larger.", "The band gap is direct, at the zone-boundary point k = (0, 1, 0). Both edges of the gap belong to the majority spin. The valence bands are as high at the zone-boundary point k = (0.5, 0.5, 0), to within 0.01 eV. The conduction bands are as low at the zone-boundary point k = (0, 1, 0.5), to within 0.01 eV. Here k is in the reciprocal axes of the conventional cell."]}, "run_times": {"relaxation_and_ground_state": ["The learned potential PET-MAD, first guess at the structure, which DFT may not use (38 atoms): 18 s on 4 vCPUs (AMD EPYC).", "r²SCAN+U single point, 24 runs: from 25 s (38 atoms, 12 k-points, spin-polarised, light settings) to 4.9 min (38 atoms, 3×3×3 k-mesh, spin-polarised) on 16 vCPUs (AMD EPYC), summing to 28 min.", "r²SCAN+U search for the lowest filling of the orbitals, 3 runs (38 atoms, 6 k-points, spin-polarised, light settings): 2.2 to 9.1 min each on 4 vCPUs (AMD EPYC), summing to 19 min.", "r²SCAN+U relaxation, 5 runs (38 atoms, spin-polarised): from 3.2 min (3×3×3 k-mesh, 2 steps) to 11 min (3×3×3 k-mesh, 7 steps) on 16 vCPUs (AMD EPYC), summing to 44 min.", "r²SCAN+U single point with band energies, 2 runs (38 atoms, 80 k-points, spin-polarised): 3.8 min (bands at 56 k-points) and 4.6 min (bands at 66 k-points) on 16 vCPUs (AMD EPYC).", "Together these used 23 vCPU-hours."]}}